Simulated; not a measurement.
{"formula": "ZnCr2Se4", "space_group": "Fd-3m", "property": "the gap and the moments in a hybrid functional", "method": {"name": "a hybrid functional, starting from the crystal as relaxed in r²SCAN", "program": "dft", "settings": {"hybrid": "B3LYP"}, "run_in": "B3LYP", "as_run": ["The DFT code calculated the crystal as relaxed in r²SCAN, with no atom moved and in its magnetic order, in B3LYP, which has 20% exact exchange at every range, with parameters fitted to molecules."], "in_general": "Bands and any moments are made self-consistent in the hybrid from the ground state's magnetic order, with atoms held and without spin–orbit coupling. The less a crystal screens, the more exact exchange it needs. In our tests against 125 nonmagnetic solids' measured gaps, HSE06 was mostly nearer where PBE0 gave under 5 eV, which averaged 0.5 too wide. PBE0 was nearer above. Beyond 6.5 eV both fell short. The DFT code gives the levels and the moments, and our own scripts find the band edges among them."}, "notes": ["The DFT code calculated the crystal as relaxed in r²SCAN, with no atom moved and in its magnetic order, in B3LYP, which has 20% exact exchange at every range, with parameters fitted to molecules."], "structure": {"origin_choice": 2, "cell": {"a": 10.536}, "sites": [["Zn", "8a", 0.125, 0.125, 0.125], ["Cr", "16d", 0.5, 0.5, 0.5], ["Se", "32e", 0.2594, 0.2594, 0.2594]], "relaxed_in": "r²SCAN", "starting_structure": "a calculated one from the Materials Project"}, "values": {"band_gap_by_B3LYP_in_eV": 1.47}, "notes_on_the_results": {"notes": ["Band gap (B3LYP): 1.47 eV, from the top of the valence bands at Γ in the majority spin to the bottom of the conduction bands at Γ in the other. The least direct gap within one spin is 1.60 eV, at Γ. r²SCAN's own gap is 0.68 eV, and its least direct gap within one spin is 0.77 eV.", "Moments in B3LYP: Cr 2.94 (2.92 before) μB, with a net moment of 6.00 μB per formula unit."]}, "run_times": {"this_calculation": ["B3LYP single point (14 atoms, 3×3×3 k-mesh, spin-polarised): 38 s on 16 vCPUs (AMD EPYC).", "B3LYP single point with band energies (14 atoms, 3×3×3 k-mesh, bands at 5 k-points, spin-polarised): 66 s on 16 vCPUs (AMD EPYC).", "Together these used 28 vCPU-minutes."]}}